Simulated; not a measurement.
{"formula": "FeMo2O8(O2)", "space_group": "P-1", "property": "phonon spectrum", "method": {"name": "harmonic phonons by finite displacements in r²SCAN+rVV10", "program": "The DFT code for the forces and phonopy 4.13 for the interpolation, with our own scripts for the force constants and sums", "known_error": "In our tests of r²SCAN on magnetic insulators, mostly with a U, the highest optical frequency at Γ, without any longitudinal shift, was typically 1% from the measured one and at worst 35% (17 crystals), and the entropy, which lacks the spins' part, up to 22% too low (4)."}, "notes": ["The force constants are from frozen waves at 8 distinct wavevectors, on a superlattice that is at least 13 Å across. One further wave was calculated apart, and the interpolation doesn't use it.", "The sums over the modes are given whether or not the crystal survives to each temperature, and leave out anharmonicity, thermal expansion and the spins' part.", "An instability between the calculated wavevectors could be missed, as could a weak one to a uniform strain.", "The Debye temperature is that of a Debye spectrum with the same mean frequency, and can lie far from the usual one, which rests on the sound waves.", "Wavevectors q are in the reciprocal axes of the conventional cell.", "The remaining notes are on the crystal's structure and ground state.", "Without a U, the gap in r²SCAN+rVV10 of a compound with moments on an open d shell can be several times too narrow.", "r²SCAN+rVV10 can choose the wrong magnetic order, or give one to a crystal that really has none."], "caution": "Some of these results are doubtful; see the notes after them.", "structure": {"cell": {"a": 7.199, "b": 7.52, "c": 6.758, "alpha": 72.38, "beta": 88.1, "gamma": 84.8}, "sites": [["Fe", "2i", 0.0518, 0.1534, 0.0946], ["Mo", "2i", 0.0789, 0.2657, 0.5487], ["Mo", "2i", 0.2776, 0.5305, 0.7901], ["O", "2i", 0.026, 0.106, 0.814], ["O", "2i", 0.0148, 0.498, 0.3152], ["O", "2i", 0.1738, 0.7055, 0.9073], ["O", "2i", 0.1323, 0.1251, 0.386], ["O", "2i", 0.1917, 0.6883, 0.5166], ["O", "2i", 0.2376, 0.3155, 0.9932], ["O", "2i", 0.2909, 0.3368, 0.6062], ["O", "2i", 0.3761, 0.9314, 1.1678], ["O", "2i", 0.4991, 0.9911, 0.7887], ["O", "2i", 0.5082, 0.5525, 0.7746]], "relaxed_in": "r²SCAN+rVV10", "starting_structure": "a calculated one from the Alexandria database"}, "values": {"has_imaginary_modes": false, "highest_frequency_cm-1": 1598, "optical_frequencies_at_gamma_cm-1": [35, 46, 70, 78, 87, 92, 113, 119, 123, 124, 134, 136, 140, 154, 171, 178, 181, 184, 186, 187, 188, 205, 208, 216, 221, 225, 229, 233, 247, 248, 254, 262, 263, 275, 278, 283, 289, 297, 301, 310, 311, 324, 334, 350, 371, 385, 400, 402, 410, 442, 445, 451, 457, 468, 471, 487, 490, 542, 563, 574, 596, 642, 654, 714, 752, 780, 782, 854, 872, 872, 889, 1002, 1004, 1557, 1598], "frequencies_at_zone_boundary_cm-1": {"q = (1/2, 1/2, 0)": [23, 35, 47, 49, 64, 71, 76, 90, 95, 99, 108, 121, 122, 124, 134, 134, 163, 169, 173, 181, 183, 185, 191, 193, 205, 209, 215, 221, 226, 238, 239, 245, 248, 259, 262, 274, 275, 276, 278, 280, 287, 289, 316, 321, 335, 342, 354, 372, 376, 398, 413, 416, 436, 445, 448, 456, 473, 476, 492, 495, 554, 575, 586, 594, 637, 674, 708, 770, 770, 807, 867, 868, 883, 892, 1003, 1008, 1557, 1598], "q = (1/2, 0, 0)": [26, 36, 37, 40, 49, 62, 75, 96, 100, 103, 103, 119, 125, 130, 135, 140, 153, 170, 172, 183, 184, 184, 187, 194, 206, 207, 214, 220, 225, 231, 232, 241, 249, 259, 259, 263, 274, 281, 288, 293, 294, 303, 310, 311, 323, 332, 352, 373, 383, 398, 404, 410, 442, 446, 453, 453, 474, 474, 488, 491, 544, 563, 574, 596, 646, 654, 716, 751, 782, 790, 863, 871, 887, 894, 1004, 1016, 1557, 1598], "q = (0, 1/2, 0)": [26, 34, 43, 54, 57, 65, 79, 95, 102, 104, 107, 112, 124, 130, 135, 136, 163, 170, 178, 180, 183, 186, 188, 196, 202, 208, 216, 221, 224, 229, 243, 247, 251, 254, 267, 268, 275, 277, 278, 285, 287, 292, 313, 319, 335, 343, 354, 373, 381, 398, 412, 417, 436, 449, 450, 456, 467, 471, 490, 496, 554, 582, 585, 596, 646, 674, 711, 768, 771, 804, 866, 877, 881, 890, 1002, 1003, 1557, 1598], "q = (1/2, 0, 1/2)": [31, 45, 46, 53, 65, 65, 74, 101, 102, 109, 120, 122, 129, 136, 136, 148, 155, 162, 166, 180, 183, 184, 193, 196, 201, 208, 212, 219, 227, 233, 235, 243, 248, 253, 257, 271, 277, 277, 282, 288, 298, 306, 315, 321, 337, 342, 348, 370, 383, 400, 406, 433, 433, 446, 447, 462, 465, 479, 487, 498, 546, 570, 597, 600, 650, 659, 708, 730, 812, 837, 845, 865, 883, 896, 1003, 1005, 1557, 1598], "q = (0, 1/2, 1/2)": [35, 44, 55, 65, 69, 79, 82, 82, 102, 107, 110, 120, 123, 137, 143, 147, 157, 166, 177, 179, 184, 186, 190, 196, 205, 206, 215, 221, 225, 230, 230, 236, 249, 257, 257, 268, 273, 274, 280, 286, 301, 306, 307, 330, 344, 345, 362, 369, 371, 397, 411, 418, 443, 448, 457, 465, 469, 471, 487, 491, 556, 571, 576, 596, 647, 665, 680, 753, 812, 828, 848, 878, 881, 908, 1001, 1003, 1557, 1598], "q = (1/2, 1/2, 1/2)": [38, 43, 54, 56, 69, 72, 83, 86, 92, 109, 109, 125, 130, 135, 141, 146, 158, 165, 174, 178, 184, 185, 192, 193, 201, 206, 214, 221, 231, 233, 235, 242, 242, 249, 264, 267, 271, 271, 282, 285, 300, 301, 309, 329, 339, 343, 365, 370, 370, 397, 409, 417, 440, 445, 458, 467, 467, 476, 488, 490, 554, 573, 574, 596, 648, 666, 679, 759, 811, 826, 850, 870, 885, 901, 1003, 1005, 1557, 1598], "q = (0, 0, 1/2)": [39, 42, 52, 56, 67, 72, 78, 93, 104, 111, 121, 122, 125, 131, 137, 151, 158, 163, 169, 180, 184, 185, 191, 196, 201, 205, 211, 219, 220, 232, 239, 247, 249, 251, 258, 259, 276, 279, 286, 295, 297, 304, 316, 322, 336, 344, 355, 371, 381, 406, 408, 431, 434, 449, 450, 460, 463, 468, 487, 497, 545, 574, 597, 600, 654, 659, 718, 728, 813, 837, 855, 864, 883, 891, 1001, 1003, 1558, 1598]}, "dispersion_cm-1": {"(ζ, 0, 0)": {"ζ = 0": [0, 0, 0, 35, 46, 70, 77, 87, 92, 113, 119, 123, 124, 134, 136, 140, 154, 171, 178, 181, 184, 186, 187, 188, 205, 208, 216, 221, 225, 229, 233, 247, 248, 254, 262, 263, 275, 278, 283, 289, 297, 301, 310, 311, 324, 334, 350, 371, 385, 400, 402, 410, 442, 445, 451, 457, 468, 471, 487, 490, 542, 563, 574, 596, 642, 654, 714, 752, 780, 782, 854, 872, 873, 889, 1002, 1004, 1557, 1598], "ζ = 1/4*": [13, 26, 28, 40, 47, 64, 77, 90, 96, 107, 115, 120, 124, 131, 135, 140, 153, 170, 173, 182, 184, 185, 187, 194, 206, 207, 217, 219, 225, 227, 237, 239, 248, 258, 261, 264, 276, 280, 284, 290, 296, 303, 310, 312, 324, 333, 351, 372, 384, 399, 402, 410, 442, 445, 452, 455, 471, 473, 487, 491, 543, 563, 574, 596, 644, 654, 715, 751, 782, 786, 860, 872, 878, 893, 1004, 1009, 1557, 1598], "ζ = 1/2": [26, 36, 37, 40, 49, 62, 75, 96, 100, 103, 103, 119, 125, 130, 135, 140, 153, 170, 172, 183, 184, 184, 187, 194, 206, 207, 214, 220, 225, 231, 232, 241, 249, 259, 259, 263, 274, 281, 288, 293, 294, 303, 310, 311, 323, 332, 352, 373, 383, 398, 404, 410, 442, 446, 453, 453, 474, 474, 488, 491, 544, 563, 574, 596, 646, 654, 716, 751, 782, 790, 863, 871, 887, 894, 1004, 1016, 1557, 1598]}, "(0, ζ, 0)": {"ζ = 0": [0, 0, 0, 35, 46, 70, 77, 87, 92, 113, 119, 123, 124, 134, 136, 140, 154, 171, 178, 181, 184, 186, 187, 188, 205, 208, 216, 221, 225, 229, 233, 247, 248, 254, 262, 263, 275, 278, 283, 289, 297, 301, 310, 311, 324, 334, 350, 371, 385, 400, 402, 410, 442, 445, 451, 457, 468, 471, 487, 490, 542, 563, 574, 596, 642, 654, 714, 752, 780, 782, 854, 872, 873, 889, 1002, 1004, 1557, 1598], "ζ = 1/4*": [11, 25, 33, 44, 51, 71, 77, 86, 97, 105, 111, 123, 124, 130, 138, 142, 158, 167, 177, 181, 183, 187, 188, 195, 205, 207, 216, 219, 223, 234, 240, 246, 248, 251, 262, 268, 276, 278, 280, 286, 292, 300, 309, 318, 331, 336, 355, 370, 385, 399, 408, 411, 443, 445, 452, 456, 468, 471, 489, 493, 552, 570, 579, 595, 641, 664, 712, 759, 779, 791, 858, 873, 879, 892, 1002, 1004, 1557, 1598], "ζ = 1/2": [26, 34, 43, 54, 57, 65, 79, 95, 102, 104, 107, 112, 124, 130, 135, 136, 163, 170, 178, 180, 183, 186, 188, 196, 202, 208, 216, 221, 224, 229, 243, 247, 251, 254, 267, 268, 275, 277, 278, 285, 287, 292, 313, 319, 335, 343, 354, 373, 381, 398, 412, 417, 436, 449, 450, 456, 467, 471, 490, 496, 554, 582, 585, 596, 646, 674, 711, 768, 771, 804, 866, 877, 881, 890, 1002, 1003, 1557, 1598]}, "(0, 0, ζ)": {"ζ = 0": [0, 0, 0, 35, 46, 70, 77, 87, 92, 113, 119, 123, 124, 134, 136, 140, 154, 171, 178, 181, 184, 186, 187, 188, 205, 208, 216, 221, 225, 229, 233, 247, 248, 254, 262, 263, 275, 278, 283, 289, 297, 301, 310, 311, 324, 334, 350, 371, 385, 400, 402, 410, 442, 445, 451, 457, 468, 471, 487, 490, 542, 563, 574, 596, 642, 654, 714, 752, 780, 782, 854, 872, 873, 889, 1002, 1004, 1557, 1598], "ζ = 1/4*": [24, 31, 38, 46, 61, 69, 78, 89, 98, 113, 121, 123, 124, 128, 133, 146, 154, 165, 177, 178, 184, 187, 189, 193, 205, 207, 212, 221, 226, 228, 236, 247, 248, 251, 260, 267, 278, 279, 285, 295, 298, 301, 308, 320, 325, 344, 348, 371, 384, 403, 405, 419, 442, 444, 452, 458, 467, 469, 486, 495, 551, 571, 583, 596, 644, 658, 712, 743, 780, 814, 858, 870, 880, 892, 1001, 1004, 1557, 1598], "ζ = 1/2": [39, 42, 52, 56, 67, 72, 78, 93, 104, 111, 121, 122, 125, 131, 137, 151, 158, 163, 169, 180, 184, 185, 191, 196, 201, 205, 211, 219, 220, 232, 239, 247, 249, 251, 258, 259, 276, 279, 286, 295, 297, 304, 316, 322, 336, 344, 355, 371, 381, 406, 408, 431, 434, 449, 450, 460, 463, 468, 487, 497, 545, 574, 597, 600, 654, 659, 718, 728, 813, 837, 855, 864, 883, 891, 1001, 1003, 1558, 1598]}}, "density_of_states": {"bin_width_cm-1": 100, "percent_of_modes": [11, 20, 22, 11, 13, 5, 3, 3, 6, 0, 2, 0, 0, 0, 0, 3]}, "mean_frequency_cm-1": 386, "mean_frequency_by_element_cm-1": {"Fe": 241, "Mo": 264, "O": 425}, "debye_temperature_of_the_mean_frequency_K": 740, "widest_gap_cm-1": 541, "branch_groups": [{"branches": 49, "range_cm-1": [0, 386], "kinetic_energy_percent": {"O": 70, "Mo": 20, "Fe": 10}}, {"branches": 9, "range_cm-1": [395, 479], "kinetic_energy_percent": {"O": 82, "Fe": 10}}, {"branches": 2, "range_cm-1": [485, 498], "kinetic_energy_percent": {"O": 96}}, {"branches": 4, "range_cm-1": [542, 600], "kinetic_energy_percent": {"O": 89, "Mo": 11}}, {"branches": 3, "range_cm-1": [635, 718], "kinetic_energy_percent": {"O": 88, "Mo": 12}}, {"branches": 3, "range_cm-1": [728, 837], "kinetic_energy_percent": {"O": 89, "Mo": 10}}, {"branches": 4, "range_cm-1": [845, 908], "kinetic_energy_percent": {"O": 90}}, {"branches": 2, "range_cm-1": [999, 1016], "kinetic_energy_percent": {"O": 87, "Mo": 13}}, {"branches": 1, "range_cm-1": [1557, 1558], "kinetic_energy_percent": {"O": 100}}, {"branches": 1, "range_cm-1": [1598, 1598], "kinetic_energy_percent": {"O": 100}}], "zero_point_energy_meV_per_atom": 71.7, "vibrational_free_energy_meV_per_atom": {"50 K": 71, "100 K": 69, "200 K": 58, "298 K": 39, "600 K": -53, "1000 K": -230}, "vibrational_entropy_J_per_K_mol_atoms": {"50 K": 2.3, "100 K": 6.5, "200 K": 14.8, "298 K": 21.6, "600 K": 36.2, "1000 K": 48.1}, "isochoric_heat_capacity_J_per_K_mol_atoms": {"50 K": 3.7, "100 K": 8.7, "200 K": 15.3, "298 K": 18.7, "600 K": 22.6, "1000 K": 24.0}, "isochoric_specific_heat_at_298_K_J_per_g_K": 0.595, "mean_on_site_force_constant_N_per_m": {"Fe": 252, "Mo": 701, "O": 272}, "rms_displacement_along_one_axis_at_298_K_Å": null, "rms_displacement_along_one_axis_at_0_K_Å": null, "rms_displacement_by_axis_at_298_K_Å": null}, "ground_state": {"method": "r²SCAN+rVV10", "program": "dft", "energy_above_hull_meV_per_atom": 155, "magnetic_order": "antiferromagnetic"}, "notes_on_the_results": {"notes": ["No Born charges could be had, so the LO–TO splitting is left out near Γ, and the top of each band of modes may be too low. So may the highest frequency, and any gap between the bands may be too wide or not be real.", "No mode is imaginary at the wavevectors that were calculated. Between them the interpolation dips to 21i cm⁻¹ in a few modes, which is probably its own error. Calculated directly at q = (1/4, −1/4, 0), where it gave 21i, the lowest mode is 17 cm⁻¹. At its other dips, calculated directly, the lowest mode is 29 cm⁻¹ at q = (−2/5, 1/5, 1/5). The interpolation dips at q = (0, 1/6, 1/6) and q = (1/4, 1/8, −1/8) too, where there is no direct result.", "The zone's boundary is listed only where a wave doubles the cell. The softest mode there has 51% of its kinetic energy on O, 31% on Mo and 17% on Fe. O moves furthest.", "The displacements are unsettled and may be far off, and the sums at 50 to 200 K are less sure than the rest, since they rest on the longest waves, which the interpolation makes too soft.", "The forces are those of its calculated antiferromagnetic order at 0 K.", "The dispersion's lines are in the reciprocal axes of the conventional cell, and run from Γ up to the wave that doubles the primitive cell. A point with * is interpolated, which is least sure for the lowest branches, and can make a real mode imaginary. Here the interpolation may well make the lowest modes too soft. Without the LO–TO splitting, its longitudinal modes may be too low at ζ = 0, and any interpolated point is less sure.", "The remaining notes are on the crystal's structure and ground state.", "The crystal's relaxation moved far from the starting structure."]}, "run_times": {"this_property": ["r²SCAN+rVV10 single point, 354 runs (spin-polarised): from 56 s (52 atoms, 96 k-points) to 12 min (104 atoms, 48 k-points) on 16 vCPUs, summing to 18 h.", "r²SCAN+rVV10 single point, 80 runs (spin-polarised): from 3.7 min to 17 min (both of those: 208 atoms, 24 k-points) on 32 vCPUs, summing to 10 h.", "PBEsol+U single point, 2 runs (52 atoms, 18 k-points, spin-polarised): 15 to 18 s each on 16 vCPUs (AMD EPYC).", "PBEsol+U search for the lowest filling of the orbitals (52 atoms, 4 k-points, spin-polarised, light settings): 39 s on 4 vCPUs (Intel Xeon).", "PBEsol+U relaxation, 3 runs (52 atoms, spin-polarised): from 65 s (64 k-points, 2 steps) to 2.5 min (36 k-points, 21 steps) on 16 vCPUs (AMD EPYC), summing to 4.9 min.", "PBEsol+U single point with band energies, 2 runs (52 atoms, 120 k-points, spin-polarised): 1.9 min (bands at 66 k-points) and 3.1 min (bands at 179 k-points) on 16 vCPUs (AMD EPYC).", "phonopy, phonon spectrum and thermal properties from given force constants (26 atoms): 4 s on 4 vCPUs (AMD EPYC).", "phonopy, phonon density of states from given force constants (26 atoms): 2 s on 4 vCPUs (AMD EPYC).", "phonopy, phonon dispersion from given force constants (26 atoms): 1 s on 4 vCPUs (AMD EPYC).", "Together these used 625 vCPU-hours."]}}